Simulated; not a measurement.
{"material": "amorphous C₅₄H₄₆ at 2.393 g/cm³", "family": "covalent amorphous films", "design": {"base": "C", "second": "H", "second_percent": 46, "third": null, "third_percent": 0, "fourth": null, "fourth_percent": 0, "packing": 102}, "nominal_atomic_percent": {"C": 54.0, "H": 46.0}, "method": "One cell of this glass, which learned potentials quenched from the melt and DFT then relaxed. One cell's values scatter about the glass's. Springs hindered gas molecules from forming while it was hot, and where there is Si they also hinder any O from bonding to C or H. The density is an input. So fast a quench leaves far more dangling bonds than a real film has, and the composition may really crystallise or unmix. VASP then calculated the cells in r²SCAN+rVV10 at one k-point, without spin. A cell counts as relaxed if no force is over 0.15 eV/Å. A learned potential proposes how the ions follow a strain or a field, and directions in which it slides are pinned. That can leave one cell's modulus a fifth too high. The moduli are Voigt's averages, an upper bound. Neighbours are counted within 0.4 Å of the sum of their covalent radii but not across four-membered rings, and their means are over the atoms other than hydrogen. The mean bond length averages each kind of bond's median, and leaves out bonds to hydrogen. The formation energy is from the elements' crystals and molecules, whose runs had their own cutoff and k-meshes, with no correction. The electrons' responses are plain r²SCAN's. The spectrum is of independent electrons on a finer mesh, with the empty bands raised by HSE06's shift. The index is at 633 nm, from ε∞ in a finite field, with that spectrum's dispersion. A defect's absorption can pull a cell's index below √ε∞.", "check_against_measurements": {"summary": "Against measurements on deposited films, at their measured densities, this method's mean error, and its root-mean-square error in a change, were: Young's modulus 15% high and 31% (9 cases, and 4 with no value); index 31% high and 76% (10 cases, and 7 with no value); dielectric constant κ 4% low and 23% (13 cases, and 1 with no value). Over amorphous materials of all sorts, they were 1% high and 2% for 50 bond lengths, and 1% high and 13% for 53 coordination numbers. The index did no better than predicting no change. No formation energy or thermal conductivity was compared.", "properties": {"Young's modulus": {"bar": "missed, with an error in a change of 31%, against a bar of 22% and 143% for predicting no change", "least_change_taken_as_resolved": "37%"}, "dielectric constant κ": {"bar": "missed, with an error in a change of 23%, against a bar of 15% and 40% for predicting no change", "least_change_taken_as_resolved": "27%"}, "mean bond length": {"bar": "missed, with an error in a change of 2.7% among films, against a bar of 2% and 22% for predicting no change", "least_change_taken_as_resolved": "4%"}, "mean coordination number": {"bar": "missed, with an error in a change of 13% (15% among films), against a bar of 10% and 69% for predicting no change", "least_change_taken_as_resolved": "17%"}}, "failed": {"refractive index": "an error in a change of 76%, against a bar of 3.5% and 18% for predicting no change"}}, "atoms_in_the_cell": {"C": 80, "H": 68}, "density_g_per_cm3": 2.393, "youngs_modulus_gpa": 383.318, "mean_coordination": 3.85, "mean_bond_length_angstrom": 1.505, "formation_energy_ev_per_atom": 0.197, "pressure_gpa": 28.678, "bulk_modulus_gpa": 259.211, "shear_modulus_gpa": 152.895, "hse06_gap_between_levels_at_gamma_ev": 0.355, "failures": ["It gave no response to a field. Its gap in r²SCAN is under 0.25 eV, which is too narrow for a finite field."], "structure_from_the_learned_potential": {"cubic_cell_side_angstrom": 8.939, "positions_angstrom": {"C": [[4.218, 8.278, 7.198], [6.514, 8.657, 3.354], [2.434, 7.409, 5.719], [4.98, 3.935, 7.713], [3.752, 5.534, 6.642], [7.384, 5.099, 1.593], [2.171, 1.866, 8.556], [7.187, 6.911, 6.311], [3.757, 4.66, 1.736], [1.134, 2.549, 5.126], [5.904, 4.601, 6.563], [1.134, 7.012, 2.7], [5.104, 4.272, 2.268], [7.856, 0.855, 6.752], [2.638, 6.809, 2.767], [2.812, 5.283, 2.721], [0.467, 3.981, 6.915], [2.794, 8.435, 6.746], [8.453, 5.132, 0.566], [6.429, 4.007, 5.151], [7.252, 8.905, 1.975], [6.874, 4.648, 7.731], [6.163, 4.276, 1.142], [5.106, 0.597, 5.313], [7.696, 8.011, 8.617], [5.345, 7.78, 3.04], [2.52, 1.218, 0.976], [0.866, 8.175, 1.738], [0.318, 1.453, 2.392], [2.929, 3.249, 6.623], [6.727, 4.97, 4.011], [5.756, 0.863, 3.971], [2.272, 8.691, 1.244], [0.39, 0.94, 6.976], [3.951, 1.66, 1.258], [7.147, 0.346, 8.028], [0.752, 1.751, 8.189], [4.931, 0.552, 1.21], [7.678, 4.437, 2.97], [2.867, 4.604, 4.086], [0.879, 0.142, 4.742], [3.624, 0.979, 5.032], [0.553, 5.381, 4.564], [2.677, 0.895, 6.203], [6.92, 1.447, 0.087], [1.229, 1.178, 5.757], [7.506, 2.971, 5.337], [0.542, 6.819, 4.076], [5.746, 6.999, 5.794], [0.169, 3.109, 8.113], [7.997, 5.549, 8.103], [1.073, 7.691, 5.179], [4.459, 8.42, 2.094], [8.475, 1.977, 3.372], [6.356, 1.04, 1.385], [1.87, 4.958, 5.183], [1.484, 6.061, 7.462], [1.45, 7.894, 0.361], [5.663, 1.703, 6.237], [3.242, 7.915, 1.963], [5.494, 5.326, 3.269], [7.105, 1.941, 6.112], [1.611, 3.668, 6.016], [5.11, 8.27, 6.059], [0.347, 5.35, 7.386], [8.766, 2.939, 4.44], [5.743, 4.733, 8.727], [5.033, 5.794, 6.306], [3.597, 4.301, 7.439], [7.088, 6.532, 1.888], [8.751, 0.237, 1.939], [0.06, 4.269, 3.662], [3.004, 1.892, 7.291], [7.298, 6.86, 7.794], [2.422, 6.012, 6.261], [7.028, 7.749, 1.004], [0.301, 3.855, 0.469], [1.727, 1.853, 2.125], [5.717, 6.501, 2.431], [1.998, 6.626, 8.746]], "H": [[1.845, 2.925, 2.115], [4.252, 2.444, 0.574], [8.788, 0.26, 4.437], [7.115, 3.614, 7.781], [7.778, 7.644, 5.812], [7.82, 1.939, 0.376], [8.799, 5.419, 5.386], [4.877, 0.135, 0.217], [7.579, 1.45, 3.512], [4.931, 1.065, 3.308], [5.552, 3.488, 4.755], [3.987, 2.092, 2.25], [0.604, 8.842, 7.196], [7.377, 3.4, 2.777], [5.162, 2.904, 7.891], [2.18, 8.375, 7.606], [2.747, 3.562, 3.823], [6.291, 2.195, 8.579], [2.955, 7.058, 3.759], [3.293, 0.312, 4.24], [0.448, 7.487, 6.043], [7.191, 5.875, 4.356], [4.366, 0.2, 7.83], [0.264, 1.26, 0.088], [8.922, 3.2, 1.266], [7.556, 5.97, 5.949], [7.186, 8.221, 4.08], [0.169, 5.935, 0.85], [6.171, 0.017, 7.695], [5.091, 2.567, 5.996], [5.99, 7.751, 0.687], [0.818, 4.013, 2.943], [6.265, 6.731, 8.103], [8.44, 7.11, 4.009], [3.241, 7.488, 5.002], [6.551, 3.282, 1.041], [1.349, 4.082, 0.645], [1.825, 2.47, 4.307], [5.311, 5.726, 8.766], [3.015, 4.512, 8.33], [1.039, 8.554, 8.584], [7.726, 0.078, 6.017], [4.739, 7.616, 3.923], [1.867, 4.966, 2.307], [1.46, 0.272, 3.844], [7.778, 6.785, 2.671], [8.084, 2.852, 8.003], [2.303, 1.523, 2.983], [8.509, 3.787, 6.304], [4.376, 7.413, 7.826], [5.071, 3.3, 2.754], [6.243, 1.815, 4.039], [5.093, 6.403, 1.553], [2.306, 2.895, 8.875], [1.912, 5.828, 0.532], [3.651, 1.965, 4.575], [4.715, 5.576, 3.953], [4.016, 1.772, 7.605], [5.912, 6.888, 4.746], [3.866, 5.359, 0.921], [3.835, 4.62, 4.542], [3.071, 6.766, 8.644], [8.738, 8.016, 8.708], [3.579, 3.172, 5.758], [6.347, 1.909, 2.029], [0.735, 6.155, 2.184], [3.267, 3.808, 1.292], [5.435, 1.425, 7.239]]}}, "structure_relaxed_by_dft": {"cubic_cell_side_angstrom": 8.939, "positions_angstrom": {"C": [[4.239, 8.28, 7.198], [6.51, 8.671, 3.351], [2.436, 7.399, 5.734], [4.987, 3.928, 7.707], [3.761, 5.528, 6.64], [7.379, 5.099, 1.604], [2.162, 1.876, 8.558], [7.2, 6.891, 6.297], [3.758, 4.659, 1.737], [1.126, 2.542, 5.137], [5.909, 4.603, 6.574], [1.14, 7.026, 2.693], [5.098, 4.279, 2.286], [7.842, 0.831, 6.748], [2.647, 6.824, 2.772], [2.808, 5.286, 2.71], [0.449, 3.998, 6.895], [2.811, 8.436, 6.75], [8.446, 5.13, 0.576], [6.413, 3.999, 5.152], [7.246, 8.917, 1.964], [6.875, 4.659, 7.756], [6.156, 4.28, 1.158], [5.101, 0.607, 5.302], [7.692, 8.024, 8.617], [5.348, 7.794, 3.032], [2.522, 1.239, 0.977], [0.884, 8.197, 1.736], [0.311, 1.471, 2.388], [2.923, 3.249, 6.627], [6.725, 4.967, 4.012], [5.752, 0.885, 3.961], [2.267, 8.711, 1.254], [0.383, 0.914, 6.975], [3.951, 1.69, 1.251], [7.137, 0.354, 8.036], [0.742, 1.745, 8.18], [4.933, 0.587, 1.212], [7.668, 4.42, 2.971], [2.861, 4.586, 4.068], [0.878, 0.135, 4.735], [3.625, 0.985, 5.032], [0.565, 5.378, 4.545], [2.677, 0.896, 6.205], [6.914, 1.468, 0.086], [1.225, 1.163, 5.759], [7.496, 2.956, 5.329], [0.549, 6.821, 4.066], [5.771, 6.987, 5.772], [0.157, 3.107, 8.088], [8.005, 5.561, 8.128], [1.083, 7.685, 5.172], [4.462, 8.443, 2.088], [8.491, 1.955, 3.399], [6.361, 1.065, 1.392], [1.88, 4.948, 5.177], [1.497, 6.047, 7.481], [1.47, 7.899, 0.359], [5.66, 1.7, 6.252], [3.246, 7.939, 1.967], [5.493, 5.332, 3.28], [7.098, 1.942, 6.134], [1.606, 3.669, 6.013], [5.109, 8.258, 6.031], [0.352, 5.362, 7.4], [8.764, 2.94, 4.455], [5.737, 4.731, 8.737], [5.039, 5.79, 6.296], [3.6, 4.295, 7.435], [7.087, 6.537, 1.89], [8.747, 0.249, 1.916], [0.058, 4.254, 3.657], [2.993, 1.895, 7.296], [7.309, 6.87, 7.793], [2.424, 5.998, 6.271], [7.014, 7.756, 0.999], [0.266, 3.835, 0.46], [1.726, 1.878, 2.127], [5.722, 6.505, 2.438], [2.014, 6.63, 8.756]], "H": [[1.836, 2.953, 2.106], [4.245, 2.466, 0.551], [8.781, 0.221, 4.45], [7.123, 3.628, 7.81], [7.807, 7.59, 5.764], [7.81, 1.975, 0.363], [8.809, 5.425, 5.364], [4.894, 0.175, 0.216], [7.662, 1.342, 3.605], [4.935, 1.108, 3.294], [5.53, 3.495, 4.748], [3.989, 2.14, 2.236], [0.596, 8.818, 7.205], [7.362, 3.388, 2.778], [5.15, 2.897, 7.891], [2.216, 8.383, 7.627], [2.706, 3.548, 3.793], [6.278, 2.209, 8.576], [2.965, 7.066, 3.766], [3.293, 0.309, 4.246], [0.447, 7.483, 6.027], [7.203, 5.865, 4.356], [4.4, 0.215, 7.808], [0.25, 1.263, 0.084], [8.874, 3.17, 1.25], [7.546, 5.929, 5.969], [7.176, 8.224, 4.081], [0.185, 5.912, 0.871], [6.162, 0.022, 7.714], [5.08, 2.56, 6.033], [5.977, 7.763, 0.676], [0.802, 3.984, 2.926], [6.271, 6.743, 8.077], [8.441, 7.104, 4.019], [3.27, 7.448, 5.042], [6.541, 3.283, 1.051], [1.317, 4.046, 0.652], [1.81, 2.461, 4.31], [5.295, 5.725, 8.775], [3.037, 4.511, 8.34], [1.059, 8.55, 8.573], [7.696, 0.036, 6.034], [4.724, 7.647, 3.913], [1.857, 4.979, 2.297], [1.45, 0.283, 3.833], [7.795, 6.8, 2.656], [8.082, 2.822, 7.93], [2.314, 1.554, 2.984], [8.492, 3.833, 6.291], [4.398, 7.423, 7.839], [5.066, 3.305, 2.776], [6.275, 1.823, 4.049], [5.088, 6.396, 1.57], [2.286, 2.909, 8.874], [1.922, 5.848, 0.567], [3.652, 1.967, 4.562], [4.717, 5.593, 3.968], [4.004, 1.781, 7.617], [5.92, 6.88, 4.72], [3.875, 5.351, 0.915], [3.838, 4.569, 4.511], [3.091, 6.75, 8.65], [8.734, 8.043, 8.724], [3.562, 3.161, 5.755], [6.379, 1.927, 2.052], [0.745, 6.169, 2.17], [3.274, 3.797, 1.299], [5.423, 1.398, 7.243]]}}, "run_times": ["melt and quenches on learned NEPs in LAMMPS, and an anneal on PET-MAD-S 1.6, 6 runs (147 to 148 atoms): 9,344 to 12,452 s each on 4 vCPUs (AMD EPYC).", "r²SCAN+rVV10 relaxation in VASP, 5 runs (147 to 148 atoms): 277 to 862 s each on 16 vCPUs (AMD EPYC, Intel Xeon).", "r²SCAN response to a field in VASP, with no result, 3 runs: 173 to 2,237 s each on 16 vCPUs (AMD EPYC).", "r²SCAN+rVV10 elastic constants in VASP, 5 runs (147 to 148 atoms): 660 to 2,408 s each on 16 vCPUs (AMD EPYC, Intel Xeon).", "HSE06 levels in VASP, 4 runs (147 to 148 atoms): 81 to 290 s each on 16 vCPUs (AMD EPYC).", "r²SCAN optical spectrum in VASP, 4 runs (147 to 148 atoms): 308 to 1,602 s each on 16 vCPUs (AMD EPYC, Intel Xeon).", "r²SCAN response to a field in VASP (148 atoms): 991 s on 16 vCPUs (AMD EPYC).", "r²SCAN+rVV10 force constants in VASP (148 atoms): 412 s on 16 vCPUs (AMD EPYC)."]}